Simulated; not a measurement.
{"formula": "Cr3Ir5", "space_group": "I4/mmm", "property": "electric field gradients and quadrupole couplings", "method": {"name": "r²SCAN", "program": "dft", "known_error": "These runs use the DFT code's usual PAW data, as the ground state did."}, "notes": ["The gradients are for atoms at rest. Vzz is the tensor's principal value of largest size. A coupling is the size of eQVzz/h, for the isotope's tabulated quadrupole moment Q (Stone, IAEA, INDC(NDS)-0833, 2021). A site's number counts its element's sites in the structure's order.", "Spin–orbit coupling is left out, which can move the gradients at and beside Ir. In our tests it moved some heavy elements' by next to nothing, and Bi's in Bi₂Se₃ by over half.", "The gradients are those of the magnetic state, whose order, uneven filling of the orbitals or slight distortion can give a site a gradient or an asymmetry that the structure's symmetry forbids. Where it makes a site's atoms differ, the largest is given. An NQR line leaves out the hyperfine field of that order, which would split it.", "The remaining notes are on the crystal's structure and ground state.", "r²SCAN can give a metal moments that are too large, or that the real one lacks, and can choose the wrong order.", "r²SCAN's large moments on Cr made several metals' volumes over 5% too large in our tests."], "caution": "Some of these results are doubtful; see the notes after them.", "structure": {"cell": {"a": 3.808, "c": 15.135}, "sites": [["Cr", "2a", 0, 0, 0], ["Cr", "4e", 0, 0, 0.2477], ["Ir", "2b", 0, 0, 0.5], ["Ir", "8g", 0, 0.5, 0.1252]], "relaxed_in": "r²SCAN", "starting_structure": "a calculated one from the Alexandria database"}, "values": {"sites": {"Cr1": {"Vzz_1e21_V_per_m2": -0.38, "asymmetry": 0.0, "isotope": "53Cr", "quadrupole_coupling_size_MHz": 1.39, "highest_NQR_line_MHz": 0.694}, "Cr2": {"Vzz_1e21_V_per_m2": -0.97, "asymmetry": 0.0, "isotope": "53Cr", "quadrupole_coupling_size_MHz": 3.53, "highest_NQR_line_MHz": 1.76}, "Ir1": {"Vzz_1e21_V_per_m2": -5.08, "asymmetry": 0.0, "Vzz_axis": "along c", "isotope": "191Ir", "quadrupole_coupling_size_MHz": 100, "highest_NQR_line_MHz": 50.1}, "Ir2": {"Vzz_1e21_V_per_m2": 5.29, "asymmetry": 0.58, "Vzz_axis": "along c", "isotope": "191Ir", "quadrupole_coupling_size_MHz": 104, "highest_NQR_line_MHz": 55.0}}}, "ground_state": {"method": "r²SCAN", "program": "dft", "energy_above_hull_meV_per_atom": 0, "magnetic_order": "antiferromagnetic"}, "notes_on_the_results": {"notes": ["By Löwdin's projections in the DFT code, Ir1's d orbitals hold 7.85 electrons, and dxy + dx²−y² − (dxz + dyz)/2 − dz² is +0.06, with z along the axis of Vzz; Ir2's d orbitals hold 7.91 electrons, and dxy + dx²−y² − (dxz + dyz)/2 − dz² is −0.06, with z along the axis of Vzz. These counts move charge from anions to cations, so they compare only between sites with like neighbours, and to about 0.03 electron. A positive imbalance makes Vzz more positive, but uneven p orbitals, which aren't counted, often outweigh it.", "The gradient at Ir1 and Ir2 is less sure than the known error says.", "At Cr1 and Cr2, a coarser mesh of k-points may change the gradient by up to a quarter, or by 0.04 × 10²¹ V/m² where it is small."]}, "run_times": {"this_property": ["r²SCAN single point with electric field gradients (16 atoms, 864 k-points, spin-polarised): 58 s on 16 vCPUs (Intel Xeon).", "r²SCAN single point with electric field gradients on a coarser k-mesh as a check (16 atoms, 392 k-points, spin-polarised): 2.0 min on 4 vCPUs (Intel Xeon).", "r²SCAN single point (16 atoms, 392 k-points, spin-polarised): 25 s on 16 vCPUs (AMD EPYC).", "Together these used 30 vCPU-minutes."]}}